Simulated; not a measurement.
{"formula": "VFe2", "space_group": "I4/mmm", "property": "magnetic moments under pressure", "method": {"name": "r²SCAN, from cells of slightly less and more volume with the shape and atoms relaxed, at 0 K", "program": "dft", "known_error": "In our tests of r²SCAN on three strongly magnetic metals, the net moment's fall with pressure was within 12% of the measured one in two of them, but three times too small in YFe₂, and in 29 crystals whose d ln m/d ln V was 1 or more, another meta-GGA found no magnetic order in half, and typically differed by a factor of two in the rest."}, "notes": ["r²SCAN can give V, Cr or Mn moments that are too large, or that the real metal lacks, and may then make it far too soft. In one test, on ten metals in which a third or more of the atoms were of those elements and had at least 1 μB, three bulk moduli were 24 to 43% below the measured ones, and the rest within 18%.", "The remaining notes are on the crystal's structure and ground state.", "r²SCAN can give a metal moments that are too large, or that the real one lacks, and can choose the wrong order."], "structure": {"cell": {"a": 2.941, "c": 8.515}, "sites": [["V", "2a", 0, 0, 0], ["Fe", "4e", 0, 0, 0.3334]], "relaxed_in": "r²SCAN", "starting_structure": "a calculated one from the Alexandria database"}, "values": {"log_moment_slope_with_log_volume": 1.23, "hydrostatic_bulk_modulus_GPa": 157}, "ground_state": {"method": "r²SCAN", "program": "dft", "energy_above_hull_meV_per_atom": 0, "magnetic_order": "ferrimagnetic"}, "notes_on_the_results": {"notes": ["With 2% less and more volume (steps of 0.02 in ln V), and the shape and atoms relaxed, in the same magnetic order, the pressure changes by +3.27 and −2.99 GPa, which is a bulk modulus of 157 GPa. Each 1% of volume changes a by 0.32% and c by 0.36%.", "The integral of the spin density's size, which is 2.40 μB per atom, changes by −2.50% when squeezed and by +2.43% when stretched, so d ln m/d ln V is 1.23. The net moment changes by −0.012 and +0.011 μB per formula unit."]}, "run_times": {"this_property": ["r²SCAN relaxation in a fixed cell, 5 runs (3 atoms, 6,561 k-points, spin-polarised): from 9 s (1 step) to 16 s (3 steps) on 16 vCPUs (AMD EPYC), summing to 64 s."]}}